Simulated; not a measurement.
{"series": "Co(Me-amd)2* → Co(CH3NC(CH3)NCH2)(Me-amd)* + H* (Me-amd is N,N'-dimethylacetamidinate, C4H9N2), on the clean faces of conductors", "what_changes": "the face", "about": "These values are gathered from the members' own records, and the series may have further members that aren't given here. A pair of members is compared in the methods that have both. The methods disagree on it if two put it in opposite orders, each by more than any stated margin, and it's otherwise too close to tell if one is within that margin. Signs are counted likewise. A percentage is null where the mean size is within the margin. Agreement between methods doesn't show that they're right.", "quantities": [{"quantity": "the reaction's energy, in eV", "methods_and_checks": ["Plane-wave PAW DFT. rev-vdW-DF2 made the structures and vibrations, from starts that learned potentials proposed, and r²SCAN+rVV10, optB88-vdW and RPBE are single points on those structures. optB88-vdW is close kin to rev-vdW-DF2, so their agreement shows little, and RPBE has no dispersion, so it binds large fragments too weakly. A star marks what is adsorbed. Each fragment is alone in its cell on a clean face, where a film that grows is crowded and rough. Energies are electronic, with no zero-point energy unless they say so. Against 9 binding energies of H, O and small molecules on Ru, Rh and Ir, derived from measurements, the mean absolute error was 0.33 eV (29% of the mean size) in rev-vdW-DF2, 0.49 (43%) in r²SCAN+rVV10, 0.33 (29%) in optB88-vdW and 0.29 (25%) in RPBE. In rev-vdW-DF2, all of them were too strong. RPBE's error is mostly that of NH₃ and two alkanes, which it binds too weakly or not at all. In rev-vdW-DF2, 7 differences between them of over 0.2 eV (0.61 on average) were 25% off, and 100% had the right sign. So rev-vdW-DF2 missed our pass mark (0.2 eV and 25%, with differences under 50% off and 85% right in sign). Trends between faces are barely tested. No measured case had a halogen, a precursor or a large ligand, or was on Mo or a compound. In all 26 whole reactions that were checked against tabulated enthalpies (of metal halides, carbonyls and RuO₄), all four methods put the way from the gaseous precursor to the film too far uphill, by a mean 1.6 to 1.9 eV a molecule (47% to 57% of the mean size). Their spread doesn't show this error, and how it's shared among the steps is unknown."], "members": [{"member": "Co(0001)", "note": "Co(Me-amd)2* changes the cell's moment by -1.3 μB in rev-vdW-DF2, but by +1.2 in r²SCAN+rVV10, so their magnetic states may differ. Co(CH3NC(CH3)NCH2)(Me-amd)* changes the cell's moment by -2.3 μB in rev-vdW-DF2, but by +1.3 in r²SCAN+rVV10, so their magnetic states may differ.", "rev-vdW-DF2": -0.06, "r²SCAN+rVV10": 0.13, "optB88-vdW": 0.06, "RPBE": 0.32}, {"member": "CoAl(110)", "note": "Co(CH3NC(CH3)NCH2)(Me-amd)* has a moment, but r²SCAN+rVV10 would make the whole slab a magnet. So that method ran without spin, and its energy includes rev-vdW-DF2's change with spin, of -0.13 eV.", "rev-vdW-DF2": -0.3, "optB88-vdW": -0.21, "RPBE": -0.6}, {"member": "CoSi(100)", "note": "Co(Me-amd)2* has a moment, but r²SCAN+rVV10 would make the whole slab a magnet. So that method ran without spin, and its energy includes rev-vdW-DF2's change with spin, of -0.06 eV.", "rev-vdW-DF2": 0.17, "r²SCAN+rVV10": 0.11, "optB88-vdW": 0.3, "RPBE": 0.54}, {"member": "CoSi₂(110)", "rev-vdW-DF2": -0.41, "r²SCAN+rVV10": -0.5, "optB88-vdW": -0.39, "RPBE": -0.8}]}, {"quantity": "the barrier, as the rise from the reactants to the highest of them, the top and the products, in eV", "methods_and_checks": ["Plane-wave PAW DFT. rev-vdW-DF2 made the structures and vibrations, from starts that learned potentials proposed, and r²SCAN+rVV10, optB88-vdW and RPBE are single points on those structures. optB88-vdW is close kin to rev-vdW-DF2, so their agreement shows little, and RPBE has no dispersion, so it binds large fragments too weakly. A star marks what is adsorbed. Each fragment is alone in its cell on a clean face, where a film that grows is crowded and rough. Energies are electronic, with no zero-point energy unless they say so. Against 15 barriers of small molecules on Ru, Rh, Ir and NiAl, derived from measurements (three are those of functionals that match molecular beams, one of them RPBE), the mean absolute error was 0.41 eV (46% of the mean size) in rev-vdW-DF2, 0.50 (55%) in r²SCAN+rVV10, 0.35 (39%) in optB88-vdW and 0.16 (18%) in RPBE. On average rev-vdW-DF2 put the 7 from the gas 0.56 eV (77%) too low, the 5 splittings on the surface 0.29 eV (31%) too low and the 3 recombinations 0.28 eV (22%) too high. In rev-vdW-DF2, 29 differences between them of over 0.2 eV (0.87 on average) were 58% off, and 86% had the right sign. So rev-vdW-DF2 missed our pass mark (0.2 eV and 25%, with differences under 50% off and 85% right in sign). RPBE met it. Trends between faces are barely tested. No measured case had a halogen, a precursor or a large ligand, or was on Mo or a silicide. In all 26 whole reactions that were checked against tabulated enthalpies (of metal halides, carbonyls and RuO₄), all four methods put the way from the gaseous precursor to the film too far uphill, by a mean 1.6 to 1.9 eV a molecule (47% to 57% of the mean size). Their spread doesn't show this error, and how it's shared among the steps is unknown."], "members": [{"member": "Co(0001)", "note": "Co(Me-amd)2* changes the cell's moment by -1.3 μB in rev-vdW-DF2, but by +1.2 in r²SCAN+rVV10, so their magnetic states may differ. Co(CH3NC(CH3)NCH2)(Me-amd)* changes the cell's moment by -2.3 μB in rev-vdW-DF2, but by +1.3 in r²SCAN+rVV10, so their magnetic states may differ. The top changes the cell's moment by -1.9 μB in rev-vdW-DF2, but by +1.2 in r²SCAN+rVV10, so their magnetic states may differ. Each method takes the free molecule at its own lowest spin, with 1 unpaired electron in rev-vdW-DF2, but 3 in r²SCAN+rVV10. On the surface they all began from rev-vdW-DF2's spin, so one that favours another may bind it too weakly, by up to several tenths of an eV.", "rev-vdW-DF2": 0.66, "r²SCAN+rVV10": 0.83, "optB88-vdW": 0.78, "RPBE": 1.0}, {"member": "CoAl(110)", "note": "Co(CH3NC(CH3)NCH2)(Me-amd)* has a moment, but r²SCAN+rVV10 would make the whole slab a magnet. So that method ran without spin, and its energy includes rev-vdW-DF2's change with spin, of -0.13 eV. Each method takes the free molecule at its own lowest spin, with 1 unpaired electron in rev-vdW-DF2, but 3 in r²SCAN+rVV10. On the surface they all began from rev-vdW-DF2's spin, so one that favours another may bind it too weakly, by up to several tenths of an eV.", "rev-vdW-DF2": 0.55, "r²SCAN+rVV10": 0.59, "optB88-vdW": 0.66, "RPBE": 0.64}, {"member": "CoSi(100)", "note": "Co(Me-amd)2* has a moment, but r²SCAN+rVV10 would make the whole slab a magnet. So that method ran without spin, and its energy includes rev-vdW-DF2's change with spin, of -0.06 eV. The top has a moment, but r²SCAN+rVV10 would make the whole slab a magnet. So that method ran without spin, and its energy includes rev-vdW-DF2's change with spin, of -0.00 eV. Each method takes the free molecule at its own lowest spin, with 1 unpaired electron in rev-vdW-DF2, but 3 in r²SCAN+rVV10. On the surface they all began from rev-vdW-DF2's spin, so one that favours another may bind it too weakly, by up to several tenths of an eV. ", "rev-vdW-DF2": 0.71, "r²SCAN+rVV10": 0.68, "optB88-vdW": 0.87, "RPBE": 1.04}, {"member": "CoSi₂(110)", "note": "Each method takes the free molecule at its own lowest spin, with 1 unpaired electron in rev-vdW-DF2, but 3 in r²SCAN+rVV10. On the surface they all began from rev-vdW-DF2's spin, so one that favours another may bind it too weakly, by up to several tenths of an eV.", "rev-vdW-DF2": 0.98, "r²SCAN+rVV10": 0.92, "optB88-vdW": 1.15, "RPBE": 1.04}], "agreement": {"margin": 0.05, "all methods but RPBE": {"on_each_member's_sign": {"agree": 4, "disagree": 0}, "on_each_pair's_order": {"agree": 5, "disagree": 1}}, "all methods": {"on_each_member's_sign": {"agree": 4, "disagree": 0}, "on_each_pair's_order": {"agree": 3, "disagree": 1, "too_close_to_tell": 2}}, "r²SCAN+rVV10 against rev-vdW-DF2": {"on_each_member's_sign": {"agree": 4, "disagree": 0}, "on_each_pair's_order": {"agree": 5, "disagree": 0, "too_close_to_tell": 1}, "mean_difference": 0.03, "mean_absolute_difference_as_percent_of_the_mean_size": 10.3, "mean_absolute_difference_in_changes_between_members_as_percent_of_their_mean_size": 56.7}, "optB88-vdW against rev-vdW-DF2": {"on_each_member's_sign": {"agree": 4, "disagree": 0}, "on_each_pair's_order": {"agree": 5, "disagree": 0, "too_close_to_tell": 1}, "mean_difference": 0.14, "mean_absolute_difference_as_percent_of_the_mean_size": 19.3, "mean_absolute_difference_in_changes_between_members_as_percent_of_their_mean_size": 16.4}, "RPBE against rev-vdW-DF2": {"on_each_member's_sign": {"agree": 4, "disagree": 0}, "on_each_pair's_order": {"agree": 3, "disagree": 0, "too_close_to_tell": 3}, "mean_difference": 0.205, "mean_absolute_difference_as_percent_of_the_mean_size": 28.3, "mean_absolute_difference_in_changes_between_members_as_percent_of_their_mean_size": 80.6}}}]}